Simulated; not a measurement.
{"formula": "CaFeN3", "space_group": "Pmma", "property": "relaxed structure and formation energy", "method": {"name": "r²SCAN", "program": "dft", "known_error": "On magnetic metals in our tests, it missed measured formation enthalpies by 0.08 eV per atom and volumes by 2% on average. Its competing phases and elements may have used any of our builds. Put on one zero, their energies agreed within 0.13 meV per atom in nine of ten, but about one magnetic run in fifty ended in another state."}, "notes": ["A learned potential took the relaxation's first steps, and DFT finished it. No distortion of lower symmetry was looked for, except any that an order of spins or orbitals brings, so the crystal may be unstable against one.", "The hull is built from a list of measured and predicted phases of these elements, in the same method. Most of those were relaxed by a learned potential and then loosely by DFT, which in a few left the potential's cell as it was.", "In our tests the cohesive energies of 22 transition metals missed by 0.4 eV per atom on average, and a compound carries its elements' errors in proportion.", "The states at the Fermi level are averaged over about 0.1 eV.", "A label such as Ca1 counts that element's sites, in the structure's order.", "The formation energy is relative to fcc Ca, ferromagnetic bcc Fe and N₂ molecules.", "Our list of phases has no other structure of this formula, so none was compared.", "r²SCAN can give a metal moments that are too large, or that the real one lacks, and can choose the wrong order."], "caution": "Some of these results are doubtful; see the notes after them.", "structure": {"cell": {"a": 5.735, "b": 6.698, "c": 7.168}, "sites": [["Ca", "2e", 0.25, 0, 0.1656], ["Ca", "2f", 0.25, 0.5, 0.1878], ["Fe", "4k", 0.25, 0.2831, 0.845], ["N", "4g", 0, 0.2547, 0], ["N", "4k", 0.25, 0.2388, 0.4351], ["N", "4k", 0.25, 0.2581, 0.5958]], "relaxed_in": "r²SCAN", "before_relaxation": {"source": "a calculated one from the Alexandria database", "space_group": "Pmma", "cell": {"a": 5.695, "b": 3.449, "c": 7.063}, "sites": [["Ca", "2e", 0.25, 0, 0.1907], ["Fe", "2f", 0.25, 0.5, 0.8567], ["N", "2b", 0, 0.5, 0], ["N", "2f", 0.25, 0.5, 0.443], ["N", "2f", 0.25, 0.5, 0.6097]]}}, "values": {"formation_energy_eV_per_atom": -0.45, "energy_above_hull_meV_per_atom": 88, "cohesive_energy_eV_per_atom": 4.67, "band_gap_eV": 0.0, "states_at_fermi_level_per_eV_per_atom": 0.2, "unenhanced_sommerfeld_coefficient_mJ_per_K2_per_mol_of_atoms": 0.46, "density_g_per_cm3": 3.33, "volume_Å3_per_atom": 13.77, "magnetic_order": "antiferromagnetic", "kind_of_order_is_decided_in_this_method": true, "net_moment_μB_per_formula_unit": 0.0, "dimensions_of_bonding": 3, "is_polar": false, "nearest_neighbours_Å": {"N–N": 1.16, "Fe–N": 1.79, "Ca–N": 2.49}, "neighbours": {"Ca1": "6 N (2 at 2.51 and 4 at 2.52 Å) [CaN₆ trigonal prism]", "Ca2": "6 N (2 at 2.49 and 4 at 2.56 Å) [CaN₆ trigonal prism; 2 more N at 3.34 Å]", "Fe": "3 N (1 at 1.79 and 2 at 1.82 Å), 1 Ca at 2.85 Å and 1 Fe at 2.91 Å [FeN₃, with angles of 104 and 127°]", "N1": "2 Fe at 1.82 Å (168° apart) and 4 Ca (2 at 2.52 and 2 at 2.56 Å)", "N2": "1 N at 1.16 Å and 2 Ca at 2.49 and 2.51 Å", "N3": "1 N at 1.16 Å and 1 Fe at 1.79 Å (N–N–Fe 179°)"}, "shortest_distances_of_other_pairs_Å": {"Ca–Ca": 3.35}, "lowest_mixture_of_other_formulas": [{"formula": "Ca3Fe3N5", "space_group": "P-1", "share_of_atoms": 0.733, "formation_energy_eV_per_atom": -0.728, "structure_is_from": "the Materials Project"}, {"formula": "N2", "space_group": "Pa-3", "share_of_atoms": 0.267, "formation_energy_eV_per_atom": -0.016, "structure_is_from": "the Materials Project"}], "energy_above_that_mixture_meV_per_atom": 88}, "notes_on_the_results": {"notes": ["The crystal's relaxation began in space group Pmma with 10 atoms in the primitive cell, and didn't keep that symmetry.", "Through its 6 N, each Ca shares faces with 2 Ca, edges with 2 Ca and 2 Fe, and corners with 4 Ca (Ca–N–Ca 176°) and 4 Fe. Through its 3 N, Fe shares edges with 2 Ca, and corners with 4 Ca and 2 Fe (Fe–N–Fe 168°).", "Without a U, r²SCAN may turn an insulating nitride with moments into a metal: in our tests HSE06 opened a gap of over 0.3 eV in 12 of 40 such metals."]}, "run_times": {"relaxation_and_ground_state": ["The learned potential PET-OMat, first guess at the structure, which DFT may not use (10 atoms): 8 s on 4 vCPUs (AMD EPYC).", "r²SCAN single point, 12 runs (10 atoms): from 11 s (320 k-points, light settings) to 40 s (320 k-points, spin-polarised, light settings) on 4 vCPUs, summing to 4.6 min.", "r²SCAN single point, 26 runs (spin-polarised): from 8 s (20 atoms, 160 k-points, light settings) to 48 s (40 atoms, 168 k-points) on 16 vCPUs (AMD EPYC), summing to 7.1 min.", "r²SCAN relaxation, 7 runs (spin-polarised): from 13 s (10 atoms, 280 k-points, 7 steps) to 73 s (40 atoms, 80 k-points, 11 steps) on 16 vCPUs (AMD EPYC), summing to 3.5 min.", "r²SCAN single point with band energies (40 atoms, 168 k-points, bands at 103 k-points, spin-polarised): 1.7 min on 16 vCPUs (AMD EPYC).", "Together these used 3.6 vCPU-hours."]}}